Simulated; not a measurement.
{"formula": "CaFe3O(PO4)3", "space_group": "P2_1/m", "property": "magnetic ordering temperature, exchange couplings and magnons", "method": {"name": "r²SCAN+U (U = 2.5 eV on Fe) fit to collinear orders' energies, with a classical Monte Carlo", "program": "The DFT code and UppASD 6.0.2", "known_error": "On oxides and fluorides with a U it was mostly too low, and came within a quarter of the measured ordering temperature for 7 of 9 in our first test but only 1 of 11 in a second, where it gave 0.1 to 2 times the measured one, and it was far too high for a ferromagnetic iodide."}, "notes": ["These values belong to the calculated collinear order, which may well not be the real one, and another order would have others.", "The couplings are from the energies of collinear orders, with the relaxed crystal held. 25 runs were made, in cells of up to 80 atoms. The k-meshes have 12 to 18 points.", "The model leaves out anisotropy, which can hold a collinear order against a small gain.", "The Curie–Weiss temperature is much rougher than an ordering temperature, and can have the wrong sign where couplings compete.", "A coupling's neighbours are the number of such pairs that an atom of its first site has, on average.", "With the same couplings, quantum spins S would have mean-field and Curie–Weiss temperatures (S + 1)/S times as large as these classical ones.", "With a U the couplings and magnons may still be too strong. Classical spins order too low, which can hide that in the temperature.", "An element's sites are numbered as they come in the structure.", "The remaining notes are on the crystal's structure and ground state.", "In our tests on oxides, the gap in r²SCAN with a U missed measured ones by 0.5 eV on average, and was about as often too wide as too narrow.", "r²SCAN+U can choose the wrong magnetic order, or give one to a crystal that really has none."], "caution": "Some of these results are doubtful; see the notes after them.", "structure": {"cell": {"a": 7.563, "b": 6.343, "c": 10.166, "beta": 99.98}, "sites": [["Ca", "2e", 0.3407, 0.25, 0.8043], ["Fe", "2a", 0, 0, 0], ["Fe", "2e", 0.3504, 0.25, 0.2016], ["Fe", "2e", 0.7862, 0.25, 0.436], ["P", "2e", 0.217, 0.25, 0.4895], ["P", "2e", 0.6824, 0.25, 0.1124], ["P", "2e", 0.7359, 0.25, 0.7613], ["O", "2e", 0.0257, 0.25, 0.4085], ["O", "2e", 0.1236, 0.25, 0.093], ["O", "2e", 0.3502, 0.25, 0.3938], ["O", "2e", 0.4928, 0.25, 0.0306], ["O", "2e", 0.6387, 0.25, 0.2562], ["O", "2e", 0.7874, 0.25, 0.6238], ["O", "2e", 0.9132, 0.25, 0.8669], ["O", "4f", 0.211, 0.549, 0.9055], ["O", "4f", 0.2479, 0.0606, 0.5865], ["O", "4f", 0.3797, 0.5616, 0.213]], "relaxed_in": "r²SCAN+U (U = 2.5 eV on Fe)", "starting_structure": "a measured one from the Crystallography Open Database"}, "values": {"curie_temperature_K": null, "mean_field_temperature_K": null, "curie_weiss_temperature_K": -354, "model_keeps_the_order": false, "magnon_bandwidth_meV": null, "mean_spins_with_what_they_induce_μB": {"Fe1": 5.0, "Fe2": 5.0, "Fe3": 5.0}, "chief_couplings": [{"pair": "Fe1–Fe1", "distance_Å": 3.17, "neighbours": 2, "spins": "parallel", "J_meV": -12.0}, {"pair": "Fe1–Fe2", "distance_Å": 3.44, "neighbours": 2, "spins": "opposed", "J_meV": -47.5}, {"pair": "Fe1–Fe2", "distance_Å": 5.86, "neighbours": 2, "spins": "opposed", "J_meV": -0.5}, {"pair": "Fe2–Fe3", "distance_Å": 3.72, "neighbours": 1, "spins": "opposed", "J_meV": -11.9}, {"pair": "Fe2–Fe3", "distance_Å": 5.1, "neighbours": 2, "spins": "opposed", "J_meV": -1.7}, {"pair": "Fe2–Fe3", "distance_Å": 5.24, "neighbours": 1, "spins": "opposed", "J_meV": -0.42}, {"pair": "Fe3–Fe3", "distance_Å": 4.56, "neighbours": 2, "spins": "parallel", "J_meV": 0.23}, {"pair": "Fe3–Fe3", "distance_Å": 5.7, "neighbours": 2, "spins": "parallel", "J_meV": 0.18}, {"pair": "Fe3–Fe3", "distance_Å": 6.34, "neighbours": 2, "spins": "parallel", "J_meV": -5.3}, {"pair": "Fe1–Fe3", "distance_Å": 5.22, "neighbours": 2, "spins": "parallel", "J_meV": -0.44}, {"pair": "Fe1–Fe3", "distance_Å": 5.9, "neighbours": 2, "spins": "parallel", "J_meV": -1.4}, {"pair": "Fe2–Fe2", "distance_Å": 5.93, "neighbours": 2, "spins": "parallel", "J_meV": -0.27}, {"pair": "Fe2–Fe2", "distance_Å": 6.34, "neighbours": 2, "spins": "parallel", "J_meV": -4.4}, {"pair": "Fe2–Fe2", "distance_Å": 6.87, "neighbours": 2, "spins": "parallel", "J_meV": -0.33}]}, "ground_state": {"method": "r²SCAN+U", "program": "dft", "energy_above_hull_meV_per_atom": 0, "magnetic_order": "ferrimagnetic", "kind_of_order_is_decided_in_this_method": false}, "notes_on_the_results": {"notes": ["They are fitted to E = −Σ J e·e over pairs of unit vectors, so a positive J favours parallel spins. There are 16 couplings, out to 6.9 Å, which take in those of longer bonds. Of the couplings, 2 are too small to tell from none, and taken as none. The fit misses the energies by 0.07 meV per spin, where those energies span 75 meV per spin.", "All of one atom's couplings add up to: Fe1 +68.2, Fe2 +102, Fe3 +2.23 meV. In such a sum each counts as positive where it favours this order. In the model, parallel spins lie 74 meV per spin above this order, with the structure held.", "Cooled in UppASD, the model ends in a spiral or canted state, 2.9 meV per spin below this order. That gain is 9.1% of the cooled state's energy. In that state the Fe1–Fe2 pairs at 3.44 Å that are opposed in this order have a mean cosine of −0.83, and the Fe3–Fe3 pairs at 6.34 Å that are parallel in this order have a mean cosine of −0.71.", "In a classical Monte Carlo (UppASD) the cooled state orders at 27 K, against 315 K in mean field. Since that state isn't the collinear order that was calculated, neither of its temperatures is given as a value. Many other orders have almost the same energy, and the order in which the simulated sample began may only be frozen in, so the Monte Carlo's figure is an upper bound. In a ferrimagnet the Curie–Weiss temperature describes only the susceptibility far above the transition, and says little about the transition itself.", "The remaining notes are on the crystal's structure and ground state.", "The magnetic order is undecided, since the lowest states are too close to rank with confidence."]}, "run_times": {"this_property": ["r²SCAN+U single point, 25 runs (spin-polarised): from 12 s (40 atoms, 18 k-points) to 62 s (80 atoms, 12 k-points) on 16 vCPUs (AMD EPYC), summing to 13 min.", "UppASD, classical Heisenberg Monte Carlo temperature scan with the model's ground state (6 spins and 38 couplings per cell, supercells of some thousands of spins): 37 s on 16 vCPUs (AMD EPYC).", "Together these used 3.6 vCPU-hours."]}}